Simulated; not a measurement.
{"material": "amorphous W₆₅Si₃₅", "family": "amorphous metals", "design": {"base": "W", "second": "Si", "second_percent": 35, "third": null, "third_percent": 0, "fourth": null, "fourth_percent": 0}, "nominal_atomic_percent": {"Si": 35.0, "W": 65.0}, "method": "The learned potential PET-MAD-S 1.6 cooled 6 melts of about 100 atoms (starting temperature 2800 to 3200 K) at 31 to 35 K/ps, with its pressure corrected to DFT's, to 45% of their starting temperature, and then to 300 K in a few ps. r²SCAN then relaxed each glass's atoms and volume at 0 K. So fast a quench leaves more disorder than a real glass has, and the composition may really crystallise or unmix. VASP then calculated the cells in r²SCAN at one k-point, without spin. A cell counts as relaxed if no force is over 0.15 eV/Å. For the moduli, our DFT code relaxed the atoms of each cell further, to a tolerance of 0.01 eV/Å, in r²SCAN at one k-point, at VASP's volume and with spin treated as in VASP. In the cells that gave moduli, atoms moved by up to 0.77 Å, so some of the moduli are of a slightly different structure from the other values'. Our DFT code then relaxed the atoms again under each of six strains, at ±1%. A cell gives no moduli if an atom then moves by over 0.15 Å. The cells that stay elastic may be stiffer than the others. One k-point is coarse for a metal, so a finer mesh could move the moduli either way. The moduli are Voigt's averages, an upper bound. Neighbours are counted within the mean of their solid-angle shells, and their means are over the atoms. The mean bond length averages each kind of bond's median. The formation energy is from the elements' crystals and molecules, whose runs had their own cutoff and k-meshes, with no correction.", "check_against_measurements": {"summary": "Against measurements on amorphous metals, this method's mean error, and its root-mean-square error in a change, were: density 3% high and 9% (31 cases); Young's modulus 9% low and 17% (58 cases, and 2 with no value). Over amorphous materials of all sorts, they were 1% high and 2% for 50 bond lengths, and 1% high and 13% for 53 coordination numbers. No formation energy or thermal conductivity was compared. Magnetisations were compared almost only for alloys rich in Fe, Co and Ni. The spins start parallel, so a dilute alloy can keep a moment here and really be no ferromagnet, as Co₄₅Y₅₅ did, with 0.12 T. Moduli for which DFT relaxed the atoms under strain, as here, weren't compared with measurements. In those that were, a learned potential proposed how the atoms shift, which relaxes them less fully, and so gives stiffer values. So this record's method is probably further below measured moduli, on average, than that comparison shows.", "properties": {"density": {"bar": "missed, with an error in a change of 9%, against a bar of 5.5% and 80% for predicting no change", "least_change_taken_as_resolved": "10%"}, "Young's modulus": {"bar": "unchecked", "least_change_taken_as_resolved": "22%"}}}, "caution": "Some of these results are doubtful; see the notes after them.", "density_g_per_cm3": {"mean": 14.282, "standard_error": 0.015, "cells": 5}, "youngs_modulus_gpa": {"mean": 206.04, "standard_error": 5.355, "cells": 4}, "mean_coordination": {"mean": 12.252, "standard_error": 0.064, "cells": 5}, "mean_bond_length_angstrom": {"mean": 2.781, "standard_error": 0.005, "cells": 5}, "formation_energy_ev_per_atom": {"mean": 0.128, "standard_error": 0.007, "cells": 5}, "reuss_lower_bound_on_youngs_modulus_gpa": 194.656, "neighbours": {"Si": {"Si": {"number": 2.469, "median_distance_angstrom": 2.766}, "W": {"number": 8.166, "median_distance_angstrom": 2.624}}, "W": {"Si": {"number": 4.397, "median_distance_angstrom": 2.624}, "W": {"number": 8.726, "median_distance_angstrom": 2.941}}}, "notes_on_the_results": {"remarks": ["Cell 5 gave no relaxation. The relaxation stalled.", "Cell 6 gave no elastic constants. An atom moved by over 0.15 Å under a strain of 1%, which doesn't count as elastic.", "For Si–Si, over half of the pairs counted lie more than 0.4 Å beyond the sum of their covalent radii, so the figures may take in near contacts as well as bonds."]}, "run_times": ["tight r²SCAN relaxation in our DFT code, 5 runs (100 atoms): 29 to 67 s each on 16 vCPUs (AMD EPYC, Intel Xeon).", "r²SCAN relaxations in our DFT code at a strain of each sign, 27 runs (100 atoms): 33 to 111 s each on 16 vCPUs (AMD EPYC, Intel Xeon)."]}